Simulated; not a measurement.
{"formula": "CrN", "space_group": "P6_3/mmc", "property": "lattice thermal conductivity", "of": {"temperature_K": 300}, "method": {"name": "the phonons' Boltzmann equation with three-phonon, four-phonon and isotope scattering but none by spins, and wave-like tunnelling between branches, on forces from r²SCAN", "program": "The DFT code, phono3py 4.13 and FourPhonon 1.3, with our own scripts for the force constants", "known_error": "In our test of r²SCAN near 300 K on 44 crystals that are bonded in three dimensions, it lay typically 13% above single crystals' measured values and 50% above polycrystals', and one in ten was off by a factor of 2. None of those was a metal or a magnet, or held hydrogen."}, "notes": ["The conductivity is a mean over directions, for the perfect lattice as it is at 0 K, whether or not that survives to this temperature.", "The force constants were fitted to the forces in 32 randomly displaced supercells, with Born charges found by perturbation theory with PBEsol+U, on the crystal as relaxed in that, with a U of 2.8 eV on Cr.", "The strongest bonds set the cubic forces' share, which says little of a loosely held atom.", "The carriers' medians are weighted by the heat that each mode carries, and that of the free path needn't be the product of the other two. These medians follow whichever modes still carry the heat, so more scattering can raise them.", "Branches are counted from the lowest at each wavevector.", "The phonons' mesh has 3,971 wavevectors, and a listed mode's share of the heat is that of all its equivalent wavevectors together. The modes nearest Γ also stand for the longer waves that the mesh misses, so their shares, and those of the lowest frequencies, depend on the mesh.", "The grains' walls are taken to scatter every phonon. The values by axis within one grain have the bulk crystal's tunnelling.", "The heat capacity and the diffusivity too are the vibrations' alone.", "Wavevectors q are in the reciprocal axes of the conventional cell.", "The remaining notes are on the crystal's structure and ground state.", "r²SCAN can choose the wrong magnetic order, or give one to a crystal that really has none."], "caution": "The crystal's structure or ground state is in some doubt; see the notes after the results.", "structure": {"cell": {"a": 2.863, "c": 4.983}, "sites": [["Cr", "2a", 0, 0, 0], ["N", "2c", "1/3", "2/3", 0.25]], "relaxed_in": "r²SCAN", "starting_structure": "a calculated one from the Open Quantum Materials Database"}, "values": {"conductivity_W_per_m_K": 81, "conductivity_by_axis_W_per_m_K": {"a": 78, "b": 78, "c": 86}, "isotopically_pure_conductivity_W_per_m_K": 83, "conductivity_in_100_nm_grains_W_per_m_K": 32, "conductivity_by_axis_within_one_100_nm_grain_W_per_m_K": {"a": 29, "b": 29, "c": 39}, "frequency_below_which_heat_is_carried_in_100_nm_grains_cm-1": {"50%": 203, "90%": 334}, "percent_of_heat_by_the_lowest_three_branches_in_100_nm_grains": 74, "lattice_thermal_diffusivity_mm2_per_s": 24, "isochoric_heat_capacity_MJ_per_m3_K": 3.34, "heat_carriers": {"median_free_path_nm": 160, "median_speed_km_per_s": 5.0, "median_lifetime_ps": 29, "percent_of_heat_capacity_that_carries_half_the_heat": 0.94}, "frequency_below_which_heat_is_carried_cm-1": {"50%": 135, "90%": 263}, "percent_of_heat_by_frequency_cm-1": {"0 to 50": 6, "50 to 100": 32, "100 to 150": 17, "150 to 200": 20, "200 to 250": 13, "250 to 300": 6, "300 to 350": 2, "over 350": 4}, "percent_of_heat_by_branch": {"1": 24, "2": 35, "3": 30, "4": 3, "5": 5, "6": 2, "7 to 12": 3}, "modes_that_carry_the_most_heat": [{"branch": 2, "at": "q = (1/19, 0, 1/11)", "equivalent_wavevectors": 12, "frequency_cm-1": 52, "speed_km_per_s": 5.5, "lifetime_ps": 470, "percent_of_heat": 9.8}, {"branch": 3, "at": "q = (1/19, 0, 0)", "equivalent_wavevectors": 6, "frequency_cm-1": 62, "speed_km_per_s": 8.8, "lifetime_ps": 260, "percent_of_heat": 8.2}, {"branch": 1, "at": "q = (1/19, 0, 0)", "equivalent_wavevectors": 6, "frequency_cm-1": 34, "speed_km_per_s": 4.8, "lifetime_ps": 500, "percent_of_heat": 4.7}, {"branch": 3, "at": "q = (0, 0, 1/11)", "equivalent_wavevectors": 2, "frequency_cm-1": 62, "speed_km_per_s": 10, "lifetime_ps": 320, "percent_of_heat": 4.1}, {"branch": 3, "at": "q = (1/19, 1/19, 0)", "equivalent_wavevectors": 6, "frequency_cm-1": 107, "speed_km_per_s": 8.4, "lifetime_ps": 95, "percent_of_heat": 2.0}, {"branch": 2, "at": "q = (2/19, 0, 2/11)", "equivalent_wavevectors": 12, "frequency_cm-1": 102, "speed_km_per_s": 5.3, "lifetime_ps": 120, "percent_of_heat": 1.7}, {"branch": 3, "at": "q = (2/19, 1/19, 0)", "equivalent_wavevectors": 12, "frequency_cm-1": 160, "speed_km_per_s": 7.9, "lifetime_ps": 52, "percent_of_heat": 1.6}, {"branch": 2, "at": "q = (1/19, 1/19, 2/11)", "equivalent_wavevectors": 12, "frequency_cm-1": 95, "speed_km_per_s": 5.2, "lifetime_ps": 110, "percent_of_heat": 1.5}], "heat_capacity_weighted_anharmonic_linewidth_percent_of_frequency": 0.56, "cubic_forces_at_classical_thermal_displacements_percent_of_harmonic": 12, "four_phonon_percent_of_heat_carrying_phonons_scattering": 5, "tunnelling_percent_of_conductivity": 0}, "measured": ["Measured on CrN (B1, Fm-3m): thermal conductivity 11.7 W/(m K).", "Measured on CrN (Fm-3m): thermal conductivity 12.1 W/(m K).", "Measured on CrN (Fm-3m): thermal conductivity 11.9 W/(m K) (293 K, zero porosity).", "Measured on CrN (fcc, Fm-3m): thermal conductivity 11.7 W/(m K) (293 K).", "Measured on CrN (cubic, Fm-3m): thermal conductivity 12 W/(m K)."], "ground_state": {"method": "r²SCAN", "program": "dft", "energy_above_hull_meV_per_atom": 22, "magnetic_order": "antiferromagnetic"}, "notes_on_the_results": {"notes": ["The forces are those of the antiferromagnetic state that was calculated, at 0 K. Its spins then have less symmetry than the crystal, so the fit averages the force constants over their domains, and misses the harmonic forces by 10.9%. Heat that the spins carry is left out, and so is their scattering of phonons. That scattering would lower the lattice's part, above all where the spins are disordered. In our test at 300 K, MnF₂, MnO and MnTe, and NiO and Fe₂O₃ with a U, came out at 0.7 to 1.4 times their measured conductivities, but Cr₂O₃ at 3.4 times.", "The conductivity would be 6% higher without four-phonon scattering, and 2% lower in the relaxation-time approximation.", "Our own correction for the longest sound waves, which phono3py's mesh samples poorly, gives 12% of the conductivity.", "By the fitted force constants, the lowest optical mode at Γ is 222 cm⁻¹, moving the atoms mostly perpendicular to c, with 100% of its kinetic energy on Cr; and the lowest mode of the waves that double the cell, at A, is 169 cm⁻¹, moving the atoms mostly perpendicular to c, with 89% of its kinetic energy on Cr and 11% on N.", "A separate calculation of its harmonic spectrum, by frozen waves, found no imaginary mode at its own wavevectors.", "The remaining notes are on the crystal's structure and ground state.", "The crystal lies 22 meV per atom above another structure of this formula, a measured one (COD 9016422) in space group Fm-3m.", "A non-collinear magnetic order, of which none was calculated, is likely to be lower.", "In its magnetic order, a distortion strains the crystal by up to 0.7% and shifts atoms by up to 0.06 Å, which is averaged out in the structure that is given.", "Without a U, the gap in r²SCAN of a compound with moments on an open d shell can be several times too narrow."]}, "run_times": {"this_property": ["Drawing of randomly displaced supercells: 1 s on 4 vCPUs (Intel Xeon).", "r²SCAN single point, 36 runs (spin-polarised): from 24 s (48 atoms, 18 k-points) to 69 s (80 atoms, 12 k-points) on 16 vCPUs (AMD EPYC), summing to 27 min.", "PBEsol+U single point, 2 runs (16 atoms, spin-polarised): 7 s (72 k-points) and 12 s (256 k-points) on 4 vCPUs (AMD EPYC).", "PBEsol+U relaxation (16 atoms, 72 k-points, spin-polarised, 8 steps): 17 s on 4 vCPUs (AMD EPYC).", "PBEsol+U single point with band energies, 2 runs (16 atoms, 256 k-points, spin-polarised): 9 s (bands at 96 k-points) and 9 s (bands at 48 k-points) on 16 vCPUs (AMD EPYC).", "PBEsol+U single point with band energies, 2 runs (16 atoms, 256 k-points, spin-polarised): 13 s (bands at 10 k-points) and 18 s (bands at 20 k-points) on 4 vCPUs (AMD EPYC).", "PBEsol+U DFPT permittivity and Born charges with their ground state (16 atoms, 150 k-points, 1,440-point k-mesh for the field's response in a reduced basis, spin-polarised): 8.6 min on 16 vCPUs (AMD EPYC).", "phono3py and FourPhonon, phonon Boltzmann transport with three-phonon scattering and randomly sampled four-phonon processes, after a fit of force constants to given forces (4 atoms, 3,971 three-phonon q-points): 4.7 min on 16 vCPUs (AMD EPYC).", "Together these used 11 vCPU-hours."]}}